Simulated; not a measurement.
{"formula": "ZnGa2Te4", "space_group": "I-4", "property": "point defect", "of": {"defect": "Si on Ga's site", "site": ["Ga", "2b", 0, 0, 0.5]}, "method": {"name": "HSE06 supercell at one k-point, with the atoms held where r²SCAN+rVV10 left them after a search in PBEsol, and corrected for its size", "program": "VASP 6.6.1, with our DFT code for the band gap and the permittivities, and pydefect 0.10.1 for the correction"}, "notes": ["Only the nearest neighbours are listed, so longer bonds may be left out.", "The remaining notes are on the crystal's structure and ground state.", "The gap in r²SCAN+rVV10 is typically 20 to 30% too narrow, by our tests.", "With spin–orbit coupling a gap in r²SCAN+rVV10 is usually too narrow, so it needn't be nearer the real one than the gap without."], "caution": "Some of these results are doubtful; see the notes after them.", "values": {"host_band_gap_eV": 1.8, "stable_charges": [1, 0, -1], "transition_levels": [{"charges": "+1/0", "above_valence_band_eV": 1.53, "below_conduction_band_eV": 0.27}, {"charges": "0/-1", "above_valence_band_eV": 1.64, "below_conduction_band_eV": 0.16}]}, "structure": {"cell": {"a": 5.971, "c": 11.811}, "sites": [["Zn", "2a", 0, 0, 0], ["Ga", "2b", 0, 0, 0.5], ["Ga", "2c", 0, 0.5, 0.25], ["Te", "8g", 0.2327, 0.2645, 0.6335]], "relaxed_in": "r²SCAN+rVV10", "starting_structure": "a calculated one from the Materials Project"}, "ground_state": {"method": "r²SCAN+rVV10", "program": "our DFT code", "energy_above_hull_meV_per_atom": 0, "magnetic_order": "none"}, "notes_on_the_results": {"notes": ["Charges from +1 to −1 were calculated, in a supercell of 56 atoms whose images lie 11.9 Å apart. There, at one mean-value k-point, away from Γ, VASP relaxed ten defect structures with PBEsol, and then, with r²SCAN+rVV10, the best at each charge that the defect held. A relaxation stops, often at its first step in the second functional, once it is predicted to gain under 4 meV more in the first or 8 meV in the second, and that gain is counted. One that runs out of steps may have up to 50 meV left. The size correction (after Kumagai and Oba) uses a static permittivity of 11.4 to 11.9 by axis. Of two sites it is on the one that is lowest at a charge of +1, by 0.01 eV in PBEsol. Its other charges were started only there, and on another site its levels may differ.", "VASP then ran HSE06 on three of the defect's structures and on the perfect cell, with the atoms held. Those are the states that were stable in r²SCAN or might become so, and the hybrid hasn't tested any other charge. The valence-band top is the perfect cell's highest level, moved by r²SCAN's step from its k-point to the true top, and the gap of 1.8 eV is HSE06's by our DFT code. These values leave out spin–orbit coupling, which narrows the ground state's gap by 0.27 eV.", "As the Fermi level rises through the gap, the defect's charge goes from +1 to 0, then −1. (+1/0) lies 1.53 eV above the valence-band top and 0.27 eV below the conduction-band bottom. (0/−1) lies 1.64 eV above the valence-band top and 0.16 eV below the conduction-band bottom.", "Counting from the valence-band top, the study from r²SCAN+rVV10's energies, in the same gap, has (+1/−1) at 1.49 eV.", "At a charge of +1, it has 4 Te at 2.55 Å, where Ga had 4 Te at 2.63 Å. At a charge of 0, with one unpaired electron and 70% of the atoms' spin on one Si and three Te, it has 4 Te at 2.61 to 2.64 Å, where Ga had 4 Te at 2.63 Å. At a charge of −1, it has 3 Te at 2.66 Å, 1 Zn at 3.00 Å and 1 Ga at 3.11 Å, where Ga had 4 Te at 2.63 Å (of which 1 Te is now 4.14 Å away), and lies 1.8 Å off the site.", "At a charge of −1 the extra electrons spread widely from each of the search's usual starting structures that settled in PBEsol, whose conduction band lies too low. So three distorted starting structures were relaxed again at a k-point where that band lies 0.23 eV higher. The lowest structure that kept those electrons localised was relaxed in r²SCAN+rVV10 at the usual k-point, and kept them there too.", "The charge 0 is stable by only 0.05 eV, which is within this method's error, so it may not be stable at all."], "on_the_method": {"known_error": "Twenty donors' levels were 0.13 eV from measured ones on average, but the eight deeper than 0.1 eV were 0.3 off and the worst 1.2."}}, "run_times": {"this_property": ["Our DFT code, r²SCAN single point, 2 runs (7 atoms): 6 s (4×4×4 k-mesh) and 13 s (200 k-points) on 4 vCPUs.", "Our DFT code, r²SCAN single point with band energies, 2 runs (7 atoms, 4×4×4 k-mesh): 8 s (bands at 27 k-points) and 18 s (bands at 62 k-points) on 4 vCPUs.", "Our DFT code, HSE06 single point with band energies (7 atoms, 75 k-points, bands at 4 k-points): 1.8 min on 16 vCPUs (AMD EPYC).", "Our DFT code, r²SCAN single point with band energies (7 atoms, 5×5×5 k-mesh, bands at 4 k-points): 9 s on 4 vCPUs (AMD EPYC).", "Our DFT code, r²SCAN DFPT Γ-point phonons, permittivity and Born charges with their ground state (7 atoms, 75 k-points, 7×7×7 k-mesh for the density and further k-points of its own for the field's response): 65 s on 16 vCPUs (AMD EPYC).", "pydefect, finite-size charge corrections, 12 runs: 2 to 3 s each on 4 vCPUs, summing to 25 s.", "Its runs, timed or not, include those on the perfect crystal, and the semilocal search for the defect's structures."]}}